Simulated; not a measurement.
{"formula": "SnB4O7", "space_group": "Pmn2_1", "property": "doping limits", "method": {"name": "r²SCAN supercells of the charged native defects, at one k-point, corrected for their size, and set against HSE06's band edges", "program": "VASP 6.6.1, with our DFT code for the band edges and the permittivity, and pydefect 0.10.1 for the correction", "known_error": "Where two crystals' limits differed by 0.75 eV or more, the one with the lower value had reached the higher measured carrier density in 26 of 26 p-type pairs, mostly against three oxides, and 36 of 47 n-type ones, and in wide gaps the limits can be too hopeful by 0.7 eV or more."}, "notes": ["The limits are from vacancies of Sn, B and O; interstitial Sn, B and O; the antisites O on B, O on Sn, B on O, B on Sn, Sn on O and Sn on B. Of the sites of O, only three were calculated. Net charges are in brackets, with any spin. With its electrons paired, each is taken at its usual charges, or, if it has none, at growing charges of both signs, up to one that is too great for it, and beyond 4 only as far as its ions' full charges lead. Unpaired electrons are tried where one of those states has a level for them. A listed state needn't be the defect's stable one anywhere in the gap, and at a high charge may include carriers that the host traps beside it. The supercell has 120 atoms, and its images lie 9.6 Å apart. There, at one mean-value k-point, away from Γ, VASP relaxed 129 defect structures with PBEsol, and then, with r²SCAN, each defect's best at each charge that it held. A relaxation stops, often at its first step in the second functional, once it is predicted to gain under 4 meV more in the first or 8 meV in the second, and that gain is counted. One that runs out of steps may have up to 50 meV left. The size correction (after Kumagai and Oba) uses a static permittivity of 13 to 27 by axis.", "A limit is the Fermi level at which the first of these native defects costs nothing, and says nothing of whether a dopant dissolves or is shallow.", "The remaining notes are on the crystal's structure and ground state.", "The measured crystal that matches it was made under high pressure, and may be only metastable at normal pressure.", "The gap in r²SCAN is typically 20 to 30% too narrow, by our tests."], "caution": "Some of these results are doubtful; see the notes after them.", "structure": {"cell": {"a": 10.872, "b": 4.451, "c": 4.237}, "sites": [["Sn", "2a", 0, 0.1705, 0], ["B", "4b", 0.1227, 0.6721, 0.445], ["B", "4b", 0.2489, 0.8238, 0.9143], ["O", "2a", 0, 0.768, 0.3361], ["O", "4b", 0.1382, 0.7273, 0.7744], ["O", "4b", 0.143, 0.3591, 0.3645], ["O", "4b", 0.2189, 0.8713, 0.2684]], "relaxed_in": "r²SCAN", "starting_structure": "a measured one from the Crystallography Open Database"}, "values": {"host_band_gap_eV": 4.79, "p_type_limit_above_valence_band_eV": 0.67, "n_type_limit_below_conduction_band_eV": 2.27, "growth_for_these_limits": "the best for each doping"}, "ground_state": {"method": "r²SCAN", "program": "our DFT code", "energy_above_hull_meV_per_atom": 0, "magnetic_order": "none"}, "notes_on_the_results": {"notes": ["Aligned by the mean electrostatic potential, HSE06's valence-band top lies 0.54 eV below r²SCAN's, and its conduction-band bottom 0.20 eV above r²SCAN's, whose gap is 4.05 eV with the supercell's settings. These values leave out spin–orbit coupling, which narrows the ground state's gap by 0.05 eV. The chemical potentials are bounded by the crystal's competing phases, calculated in our DFT code with r²SCAN at 0 K, and by O₂ at 1000 K and 1 bar, with free energies from CODATA and the NIST-JANAF tables. Any lower form of its own formula is ignored.", "p-type limit: 0.67 eV, counted from the valence-band top into the gap. With the Fermi level there, interstitial B (3+) costs nothing. This is in the growth that favours p-type doping most, with chemical potentials, counted from the elements at 0 K, of −0.32 eV for Sn, −2.39 eV for B and −2.64 eV for O, in equilibrium with solid B₂O₃ from the Materials Project and solid SnO₂ from the Materials Project.", "In that growth, with the Fermi level at the valence-band top, the formation energies, in the order in which the donors would pin it, are −2.00 eV for interstitial B (3+), −1.16 eV for the O vacancy (2+), −1.19 eV for interstitial Sn (4+), −0.96 eV for Sn on O (4+), −0.88 eV for B on O (5+), 1.03 eV for B on O (4+, spin 1/2), 0.82 eV for interstitial Sn (3+, spin 1/2), 0.94 eV for interstitial B (2+, spin 1/2), 1.76 eV for Sn on O (3+, spin 1/2), 2.04 eV for B on O (3+), 1.02 eV for B on Sn (+), 2.71 eV for interstitial Sn (2+), 1.65 eV for the O vacancy (+, spin 1/2), 4.30 eV for Sn on O (2+), 2.46 eV for Sn on B (+), 5.02 eV for B on O (2+, spin 1/2), 5.73 eV for interstitial Sn (+, spin 1/2), 6.53 eV for B on O (+), 7.10 eV for Sn on O (+, spin 1/2) and 8.33 eV for O on B (+). Interstitial B (3+) has 3 O at 1.46 Å, and one Sn atom has moved 0.9 Å away from it.", "n-type limit: 2.27 eV, counted from the conduction-band bottom into the gap. With the Fermi level there, the Sn vacancy (2−) costs nothing. This is in the growth that favours n-type doping most, with chemical potentials, counted from the elements at 0 K, of 0.00 eV for Sn, −1.91 eV for B and −2.96 eV for O, in equilibrium with elemental Sn and solid B₂O₃ from the Materials Project.", "In that growth, with the Fermi level at the conduction-band bottom, the formation energies, in the order in which the acceptors would pin it, are −4.54 eV for the Sn vacancy (2−), −5.86 eV for the B vacancy (3−), −2.44 eV for the B vacancy (2−, spin 1/2), −5.51 eV for O on B (5−), −4.24 eV for O on Sn (4−), −2.42 eV for O on Sn (3−, spin 1/2), −3.21 eV for O on B (4−, spin 1/2), 0.27 eV for interstitial O (2−), 1.35 eV for O on B (3−), 2.07 eV for B on O (3−), 1.61 eV for O on Sn (2−), 2.91 eV for Sn on B (2−, spin 1/2), 3.06 eV for O on B (2−, spin 1/2), 3.44 eV for B on O (2−, spin 1/2), 3.43 eV for Sn on B (−), 3.79 eV for interstitial O (−, spin 1/2), 7.75 eV for Sn on O (2−), 5.09 eV for O on Sn (−, spin 1/2), 5.17 eV for B on O (−), 6.27 eV for O on B (−) and 8.69 eV for Sn on O (−, spin 1/2). Around the Sn vacancy (2−), its 5 nearest O (at first 2.29 to 2.66 Å away) move about 0.05 Å outwards.", "HSE06 often falls short in a gap this wide. DD-RSH-CAM, a hybrid whose exact exchange follows the crystal's screening in r²SCAN, puts the band edges 5.9 eV apart, by our DFT code and without spin–orbit coupling. In oxides that is often 0.5 eV or more too wide. With its edges in place of HSE06's, the same defects would give a p-type limit of 1.36 eV and an n-type limit of 2.68 eV. In our tests on four oxides and nitrides, published n-type limits lay within about 0.2 eV of DD-RSH-CAM's, and three p-type ones between the two hybrids'.", "O on B (3+), O on B (2+), O on Sn (2+) and O on Sn (+) are left out, since each doesn't hold that charge here, and takes electrons from the valence band or from distant atoms. Sn on O (4−) and Sn on O (3−) are left out, since each doesn't hold that charge here, and gives electrons to the conduction band or to distant atoms. Whether a defect holds a charge was tested only in PBEsol or r²SCAN, so a state that is left out might be held with the Fermi level between r²SCAN's band edge and HSE06's. One of the runs for O on Sn (4−) gave no usable energy, so a cheaper form may have been missed."]}, "run_times": {"this_property": ["Our DFT code, r²SCAN single point (24 atoms, 60 k-points): 15 s on 4 vCPUs (AMD EPYC).", "Our DFT code, HSE06 single point with band energies (24 atoms, 36 k-points, bands at 1 k-point): 51 s on 16 vCPUs (AMD EPYC).", "Our DFT code, r²SCAN single point with band energies (24 atoms, 147 k-points, bands at 4 k-points): 25 s on 4 vCPUs (AMD EPYC).", "Our DFT code, r²SCAN DFPT Γ-point phonons, permittivity and Born charges with their ground state (24 atoms, 60 k-points, further k-points of its own for the field's response): 56 s on 16 vCPUs (AMD EPYC).", "pydefect, finite-size charge corrections, 173 runs: 2 to 4 s each on 4 vCPUs, summing to 7.5 min.", "Our DFT code, r²SCAN DFPT permittivity and Born charges with their ground state (24 atoms, 60 k-points, further k-points of its own for the field's response): 15 s on 16 vCPUs (AMD EPYC).", "Our DFT code, RPA@r²SCAN dielectric matrix at one q-point with its ground state (24 atoms, 4 k-points, 855 empty bands, 150 eV screening cutoff): 34 s on 16 vCPUs (Intel Xeon).", "Our DFT code, DD-RSH-CAM single point (24 atoms, 36 k-points): 76 s on 16 vCPUs (Intel Xeon).", "Our DFT code, DD-RSH-CAM's screened stand-in single point with band energies (24 atoms, 36 k-points, bands at 1 k-point): 75 s on 16 vCPUs (Intel Xeon).", "Its runs, timed or not, include those on the perfect crystal, and any on an element, but not those behind its hull of competing phases."]}}